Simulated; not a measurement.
{"formula": "MgCr2O4", "space_group": "Cmcm", "property": "the elastic constants, and the bulk, shear and Young's moduli", "method": {"name": "small strains, starting from the crystal as relaxed in revPBE", "program": "our DFT code", "run_in": "revPBE", "as_run": ["Our DFT code strained the relaxed crystal, in revPBE."], "in_general": "The cell is strained slightly along each independent direction, its atoms are relaxed, and the elastic constants are read from the stresses, in the ground state's own method and magnetic order. The moduli are Hill's means for a dense polycrystal at 0 K. They say how a perfect crystal gives at first, and nothing of when it yields or breaks. Our DFT code, VASP or ABINIT gives the forces and stresses, and our own scripts fit the constants to them. Outside our DFT code they also relax the atoms, and they correct VASP's stress for its cutoff."}, "notes": ["Our DFT code strained the relaxed crystal, in revPBE."], "values": {"bulk_modulus_in_GPa": 171, "shear_modulus_in_GPa": 86, "Young's_modulus_in_GPa": 222}, "structure": {"cell": {"a": 2.881, "b": 9.615, "c": 9.822}, "sites": [["Mg", "4c", 0, 0.1117, 0.25], ["Cr", "8f", 0, 0.3676, 0.0712], ["O", "4a", 0, 0, 0], ["O", "4c", 0, 0.4612, 0.25], ["O", "8f", 0, 0.2713, 0.6136]], "relaxed_in": "revPBE", "starting_structure": "a calculated one from the Materials Project"}, "notes_on_the_results": {"notes": ["Elastic constants in GPa (atoms relaxed under strains of about 1%, x along a and y in the plane of a and b, averaged over magnetic domains): C₁₁ = 318, C₁₂ = 108, C₁₃ = 67.5, C₂₂ = 316, C₂₃ = 117, C₃₃ = 325, C₄₄ = 109, C₅₅ = 38.6, C₆₆ = 100.", "A polycrystal, by Hill's mean: bulk modulus 171 GPa, shear modulus 86.5 GPa, Young's modulus 222 GPa, Poisson's ratio 0.28."]}, "run_times": {"this_calculation": ["Our DFT code, revPBE relaxation in a fixed cell for the elastic constants, 9 runs (28 atoms, 90 k-points, spin-polarised): from 13 s (4 steps) to 25 s (5 steps) on 16 vCPUs, summing to 3.1 min."]}}